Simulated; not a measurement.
{"formula": "Ba2SiSe4", "space_group": "P2_1/m", "property": "point defect", "of": {"defect": "Se on Si's site"}, "method": {"name": "HSE06 supercell at one k-point, with the atoms held where r²SCAN+rVV10 left them after a search in PBEsol, and corrected for its size", "program": "VASP 6.6.1, with our DFT code for the band gap and the permittivities, and pydefect 0.10.1 for the correction", "known_error": "This sort of defect wasn't checked systematically, but donors' levels deeper than 0.1 eV were 0.3 eV from measured ones on average, and anion vacancies' 0.5 eV."}, "notes": ["Charges from +2 to −4 were calculated, in a supercell of 56 atoms whose images lie 11.8 Å apart. There, at one mean-value k-point, away from Γ, VASP relaxed 30 defect structures with PBEsol, and then, with r²SCAN+rVV10, the best at each charge that the defect held. A relaxation stops, often at its first step in the second functional, once it is predicted to gain under 4 meV more in the first or 8 meV in the second, and that gain is counted. One that runs out of steps may have up to 50 meV left. The size correction (after Kumagai and Oba) uses a static permittivity of 10.3 to 18.2 by axis.", "Only the nearest neighbours are listed, so longer bonds may be left out.", "The remaining notes are on the crystal's structure and ground state.", "The gap in r²SCAN+rVV10 is typically 20 to 30% too narrow, by our tests."], "caution": "Some of these results are doubtful; see the notes after them.", "structure": {"cell": {"a": 6.878, "b": 7.03, "c": 9.194, "beta": 109.24}, "sites": [["Ba", "2e", 0.2088, 0.25, 0.0415], ["Ba", "2e", 0.2956, 0.25, 0.5813], ["Si", "2e", 0.8007, 0.25, 0.2148], ["Se", "2e", 0.589, 0.25, 0.3595], ["Se", "2e", 0.6444, 0.25, 0.9534], ["Se", "4f", 0.0112, 0.5052, 0.277]], "relaxed_in": "r²SCAN+rVV10", "starting_structure": "a calculated one from the Materials Project"}, "values": {"host_band_gap_eV": 3.25, "stable_charges": [2, 0, -2, -4], "further_charges_may_be_stable": true, "transition_levels": [{"charges": "+2/0", "above_valence_band_eV": 0.64, "below_conduction_band_eV": 2.61}, {"charges": "0/-2", "above_valence_band_eV": 1.68, "below_conduction_band_eV": 1.57}, {"charges": "-2/-4", "above_valence_band_eV": 2.28, "below_conduction_band_eV": 0.97}]}, "ground_state": {"method": "r²SCAN+rVV10", "program": "our DFT code", "energy_above_hull_meV_per_atom": 0, "magnetic_order": "none"}, "notes_on_the_results": {"notes": ["VASP then ran HSE06 on seven of the defect's structures and on the perfect cell, with the atoms held. Those are the states that were stable in r²SCAN or might become so, and the hybrid hasn't tested any other charge. The valence-band top is the perfect cell's highest level, moved by r²SCAN's step from its k-point to the true top, and the gap of 3.2 eV is HSE06's by our DFT code.", "As the Fermi level rises through the gap, the defect's charge goes from +2 to 0, then −2, then −4. (+2/0) lies 0.64 eV above the valence-band top and 2.61 eV below the conduction-band bottom. It takes more than one electron at once, but there the charge +1 lies 0.07 eV higher, so near that a negative U isn't shown. (0/−2) lies 1.68 eV above the valence-band top and 1.57 eV below the conduction-band bottom. It takes more than one electron at once (negative U), and there the charge −1 lies 0.14 eV higher. (−2/−4) lies 2.28 eV above the valence-band top and 0.97 eV below the conduction-band bottom. It takes more than one electron at once, but there the charge −3 lies 0.04 eV higher, so near that a negative U isn't shown.", "Counting from the valence-band top, the study from r²SCAN+rVV10's energies, in the same gap, has (+2/+1) at 0.42 eV; (+1/0) at 0.44 eV; (0/−2) at 1.68 eV; (−2/−4) at 2.27 eV.", "At a charge of +2, it has 3 Se at 2.35 Å, where Si had 4 Se at 2.26 to 2.29 Å (of which 1 Se is now 3.15 Å away), and one Se atom has moved 1.4 Å away from the defect's site, and two Se have formed a bond of 2.41 Å. At a charge of 0, it has 4 Se at 2.42 to 2.59 Å, where Si had 4 Se at 2.26 to 2.29 Å. At a charge of −2, it has 3 Se at 2.41 to 2.60 Å, where Si had 4 Se at 2.26 to 2.29 Å (of which 1 Se is now 3.63 Å away), and lies 1.1 Å off the site, and 2 Se atoms have moved 0.6 to 0.7 Å away from the defect's site. At a charge of −4, it has 1 Se at 2.43 Å, where Si had 4 Se at 2.26 to 2.29 Å (of which 3 Se are now 3.16 to 3.80 Å away), and lies 1.8 Å off the site, and one Se atom has moved 1.8 Å away from the defect's site.", "At a charge of −4 at least one starting structure didn't settle, or rearranged the whole cell, and is left out.", "HSE06 often makes so wide a gap too narrow, by a few tenths of an eV or, in the widest, by over 2 eV, so levels may lie further from one edge or both than is given, and one just inside the true gap may be missed.", "The remaining notes are on the crystal's structure and ground state.", "Learned potentials relaxed some other structures of this formula and put them higher, and DFT didn't calculate them, so one may still be lower."]}, "run_times": {"this_property": ["Our DFT code, r²SCAN single point, 2 runs (14 atoms): 5 s (24 k-points) and 21 s (96 k-points) on 4 vCPUs.", "Our DFT code, r²SCAN single point with band energies, 4 runs (14 atoms): from 14 s (24 k-points, bands at 11 k-points) to 31 s (24 k-points, bands at 75 k-points) on 4 vCPUs, summing to 90 s.", "Our DFT code, HSE06 single point with band energies (14 atoms, 24 k-points, bands at 1 k-point): 2.8 min on 16 vCPUs (AMD EPYC).", "Our DFT code, r²SCAN DFPT Γ-point phonons, permittivity and Born charges with their ground state (14 atoms, 36 k-points, 96-point k-mesh for the density and further k-points of its own for the field's response): 2.9 min on 16 vCPUs (AMD EPYC).", "pydefect, finite-size charge corrections, 36 runs: 2 to 3 s each on 4 vCPUs (AMD EPYC), summing to 88 s.", "Its runs, timed or not, include those on the perfect crystal, and the semilocal search for the defect's structures."]}}